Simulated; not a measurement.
{"formula": "Sr2PdPt", "space_group": "P2_1/m", "property": "orbital make-up of the electronic states", "method": {"name": "r²SCAN, with Löwdin's projections of the states", "program": "our DFT code", "known_error": "In our tests on 61 crystals, our DFT code and VASP agreed within 0.05 eV on a centre and 1 point on a share nine times in ten, but another choice of orbitals often changes a share by 10 to 60% of itself, and typically moves a centre by 0.1 eV, or by 0.3 for an early metal's d and 0.7 for a metal's p."}, "notes": ["Our DFT code projects the states on free atoms' orbitals, made orthogonal by Löwdin's method, and our own script averages over energy, so counts and shares are approximate.", "A shell's centre is the mean energy of the middle 80% of its filled states, over all its element's atoms, and its marks are the means around their 10% and 90% points. Its count includes its share of the bonds, so a formally empty shell has one too.", "Energies are from the Fermi level, and states are counted down to −12 eV. A shell may have gaps between its marks, so its centre is a mean and needn't be a level. Weight in a distant band can pull a mark far out, and the centre too.", "Densities of states are of both spins, and are converged to about 5%, except beside narrow peaks and in dips. Those at the Fermi level are averaged over about 0.1 eV, so beside a steep edge they take in its tail.", "The rest of the states lies in shells that aren't named, such as most elements' outer s, or in no orbital, as between the atoms. Most metals' empty p shells aren't projected on, so their neighbours' counts and shares take in part of that weight.", "The empty d shell of Sr is projected on for the shares, and not for the counts.", "The d shell of Sr is wide enough to take in part of the neighbours' states, so its weight at the Fermi level can be too high.", "These states are calculated without spin–orbit coupling, which would split Pt 5d."], "values": {"filled_shells": {"Pd 4d": {"electrons_per_atom": 9.7, "centre_eV": -2.27, "lower_mark_eV": -3.3, "upper_mark_eV": -1.2}, "Pt 5d": {"electrons_per_atom": 9.5, "centre_eV": -2.33, "lower_mark_eV": -3.2, "upper_mark_eV": -1.2}}, "states_at_the_fermi_level_per_eV_per_atom": 0.18, "mean_states_per_eV_per_atom_in_ranges_from_the_fermi_level": {"−1.5 to 0 eV": 0.86, "−0.3 to 0 eV": 0.32, "0 to 0.3 eV": 0.16, "0 to 1.5 eV": 0.37}, "shares_at_the_fermi_level_percent": {"Sr 4d": 40, "Pt 5d": 15, "Pd 4d": 9, "the rest": 36}, "states_at_the_fermi_level_per_eV_per_atom_of_its_element": {"Sr 4d": 0.14, "Pd 4d": 0.061, "Pt 5d": 0.11}}, "structure": {"cell": {"a": 5.987, "b": 4.504, "c": 8.462, "beta": 110.72}, "sites": [["Sr", "2e", 0.2182, 0.25, 0.433], ["Sr", "2e", 0.2228, 0.25, 0.9273], ["Pd", "2e", 0.6436, 0.25, 0.7852], ["Pt", "2e", 0.6426, 0.25, 0.2858]], "relaxed_in": "r²SCAN", "starting_structure": "a calculated one from the Alexandria database"}, "ground_state": {"method": "r²SCAN", "program": "our DFT code", "energy_above_hull_meV_per_atom": 7, "magnetic_order": "none"}, "notes_on_the_results": {"notes": ["Within 1.5 eV of the Fermi level the density of states, per eV and atom and averaged over about 0.1 eV, is highest (2.56) at the lower end of that range. Within 1.5 eV of the Fermi level it is lowest (0.12) at +0.10 eV."]}, "run_times": {"this_property": ["Our DFT code, r²SCAN single point with density of states, 2 runs (8 atoms, 280 k-points, 1,620-point k-mesh for the density of states): 34 to 36 s each on 16 vCPUs (AMD EPYC).", "Of these, the runs added for the analysis of the shells (methods run: r²SCAN) used 9.6 vCPU-minutes.", "Of these, the runs added for the analysis of the Fermi level (methods run: r²SCAN) used 9.1 vCPU-minutes.", "A calculation may also rest on runs that weren't added for it."]}}